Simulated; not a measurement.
{"formula": "TaCo", "space_group": "P6_3/mmc", "property": "orbital make-up of the electronic states", "method": {"name": "r²SCAN, with Löwdin's projections of the states", "program": "our DFT code", "known_error": "In our tests on 61 crystals, our DFT code and VASP agreed within 0.05 eV on a centre and 1 point on a share nine times in ten, but another choice of orbitals often changes a share by 10 to 60% of itself, and typically moves a centre by 0.1 eV, or by 0.3 for an early metal's d and 0.7 for a metal's p."}, "notes": ["Our DFT code projects the states on free atoms' orbitals, made orthogonal by Löwdin's method, and our own script averages over energy, so counts and shares are approximate.", "A shell's centre is the mean energy of the middle 80% of its filled states, over all its element's atoms, and its marks are the means around their 10% and 90% points. Its count includes its share of the bonds, so a formally empty shell has one too.", "Energies are from the Fermi level, and states are counted down to −12 eV, or −17 for Ta 5d. A shell may have gaps between its marks, so its centre is a mean and needn't be a level. Weight in a distant band can pull a mark far out, and the centre too.", "Densities of states are of both spins, and are converged to about 5%, except beside narrow peaks and in dips. Those at the Fermi level are averaged over about 0.1 eV, so beside a steep edge they take in its tail.", "The rest of the states lies in shells that aren't named, such as most elements' outer s, or in no orbital, as between the atoms. Most metals' empty p shells aren't projected on, so their neighbours' counts and shares take in part of that weight.", "These states are calculated without spin–orbit coupling, which would split Ta 5d.", "The remaining notes are on the crystal's structure and ground state.", "r²SCAN puts the magnetic metals Cr, Fe and Co too low in energy beside many of their compounds, so one that has been made can seem unstable, most of all where that element is among its competing phases."], "caution": "The crystal's structure or ground state is in some doubt; see the notes after the results.", "values": {"filled_shells": {"Ta 5d": {"electrons_per_atom": 4.1, "centre_eV": -2.63, "lower_mark_eV": -4.8, "upper_mark_eV": -0.5}, "Co 3d": {"electrons_per_atom": 7.8, "centre_eV": -2.14, "lower_mark_eV": -3.8, "upper_mark_eV": -0.6}}, "states_at_the_fermi_level_per_eV_per_atom": 0.82, "mean_states_per_eV_per_atom_in_ranges_from_the_fermi_level": {"−1.5 to 0 eV": 1.25, "−0.3 to 0 eV": 0.98, "0 to 0.3 eV": 0.75, "0 to 1.5 eV": 0.88}, "shares_at_the_fermi_level_percent": {"Co 3d": 48, "Ta 5d": 42, "the rest": 11}, "states_at_the_fermi_level_per_eV_per_atom_of_its_element": {"Ta 5d": 0.68, "Co 3d": 0.78}}, "structure": {"cell": {"a": 4.98, "c": 7.759}, "sites": [["Ta", "2a", 0, 0, 0], ["Ta", "4f", "1/3", "2/3", 0.0673], ["Co", "6h", 0.8227, 0.6454, 0.25]], "relaxed_in": "r²SCAN", "starting_structure": "a calculated one from the Open Quantum Materials Database"}, "ground_state": {"method": "r²SCAN", "program": "our DFT code", "energy_above_hull_meV_per_atom": 95, "magnetic_order": "ferromagnetic", "kind_of_order_is_decided_in_this_method": false}, "notes_on_the_results": {"notes": ["Within 1.5 eV of the Fermi level the density of states, per eV and atom and averaged over about 0.1 eV, is highest (1.64) at −0.75 eV. Within 1.5 eV of the Fermi level it is lowest (0.74) at +0.90 eV.", "The remaining notes are on the crystal's structure and ground state.", "The crystal lies 95 meV per atom above another structure of this formula, one built by analogy with a form of TaIr, in space group Pm-3m.", "The magnetic order is undecided, since the lowest states are too close to rank with confidence. DFT often gives a metal weak moments that the real one lacks, so this one's may not be real."]}, "run_times": {"this_property": ["Our DFT code, r²SCAN single point with density of states (12 atoms, 320 k-points, 2,025-point k-mesh for the density of states, spin-polarised): 56 s on 16 vCPUs (Intel Xeon)."]}}